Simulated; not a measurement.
{"formula": "LaAu5S4", "space_group": "P-1", "property": "band gap", "method": {"name": "HSE06, without phonons or spin–orbit coupling, but for the values that name the coupling", "program": "dft", "known_error": "In our tests on 150 semiconductors to which it gave 1 to 4 eV, HSE06 missed the measured gap by 0.3 eV on average, and was up to about 1 eV too narrow in ionic ones."}, "notes": ["HSE06's band edges were sought on its k-mesh, at points where the ground state's bands lie at or near their edges, and where its own levels pointed to a narrower gap. So a place that symmetry doesn't fix is usually taken from those bands, and is only rough.", "The change that spin–orbit coupling makes to the gap is from HSE06 made self-consistent with it.", "In our tests on 16 gaps under 4 eV, HSE06 with the coupling was 0.2 eV narrower than measured on average, and it can be 1 eV narrower in an ionic crystal.", "Coordinates of k are in the reciprocal axes of the conventional cell."], "values": {"band_gap_eV": 1.62, "gap_type": "indirect", "valence_top_at": "zone-boundary point k = (0, 0.5, 0.5)", "conduction_bottom_at": "near k = (0.44, 0.27, −0.33)", "least_direct_gap_eV": 1.77, "least_direct_gap_at": "zone-boundary point k = (0, 0.5, 0.5)", "band_gap_with_spin_orbit_eV": 1.51, "least_direct_gap_with_spin_orbit_eV": 1.66}, "structure": {"cell": {"a": 4.51, "b": 7.112, "c": 7.604, "alpha": 74.98, "beta": 88.55, "gamma": 86.12}, "sites": [["La", "1a", 0, 0, 0], ["Au", "1b", 0, 0, 0.5], ["Au", "2i", 0.1697, 0.5159, 0.7952], ["Au", "2i", 0.4412, 0.2674, 0.5114], ["S", "2i", 0.1875, 0.2289, 0.2496], ["S", "2i", 0.4939, 0.2425, 0.8207]], "relaxed_in": "r²SCAN", "starting_structure": "a calculated one from the Alexandria database"}, "ground_state": {"method": "r²SCAN", "program": "dft", "energy_above_hull_meV_per_atom": 89, "band_gap_eV": 1.16, "band_gap_with_spin_orbit_eV": 1.05, "magnetic_order": "none"}, "run_times": {"this_property": ["HSE06 single point with band energies, 2 runs (10 atoms): 14 s (16 k-points, bands at 3 k-points) and 38 s (72 k-points, bands at 6 k-points) on 16 vCPUs (AMD EPYC).", "HSE06+SOC single point with band energies (10 atoms, 16 k-points, bands at 3 k-points): 1.7 min on 16 vCPUs (AMD EPYC).", "Together these used 42 vCPU-minutes."]}}